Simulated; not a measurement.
{"formula": "K2Si2O5", "space_group": "Cc", "property": "point defect", "of": {"defect": "K vacancy", "site": ["K", "4a", 0.1587, 0.2236, 0.6012]}, "method": {"name": "HSE06 supercell at one k-point, with the atoms held where r²SCAN left them after a search in PBEsol, and corrected for its size", "program": "VASP 6.6.1, with our DFT code for the band gap and the permittivities, and pydefect 0.10.1 for the correction", "known_error": "This sort of defect wasn't checked systematically, but donors' levels deeper than 0.1 eV were 0.3 eV from measured ones on average, and anion vacancies' 0.5 eV; it binds localised holes less deeply than our study in r²SCAN, by up to 2 eV in the widest gaps."}, "notes": ["The remaining notes are on the crystal's structure and ground state.", "The gap in r²SCAN is typically 20 to 30% too narrow, by our tests."], "caution": "Some of these results are doubtful; see the notes after them.", "structure": {"cell": {"a": 16.445, "b": 11.258, "c": 9.958, "beta": 116.19}, "sites": [["K", "4a", 0, 0.015, 0], ["K", "4a", 0.0221, 0.2366, 0.7626], ["K", "4a", 0.0611, 0.4768, 0.9441], ["K", "4a", 0.1587, 0.2236, 0.6012], ["K", "4a", 0.3106, 0.2318, -0.0035], ["K", "4a", 0.363, 0.2413, 0.4082], ["Si", "4a", 0.1046, 0.2713, 0.2158], ["Si", "4a", 0.2007, 0.0269, 0.3541], ["Si", "4a", 0.2205, 0.4839, 0.8026], ["Si", "4a", 0.3284, 0.0175, 0.7001], ["Si", "4a", 0.3416, 0.4823, 0.6433], ["Si", "4a", 0.446, 0.2525, 0.8028], ["O", "4a", 0.0404, 0.298, 0.3023], ["O", "4a", 0.047, 0.2432, 0.0455], ["O", "4a", 0.1199, 0.058, 0.7625], ["O", "4a", 0.1614, 0.3804, 0.8191], ["O", "4a", 0.1658, 0.3915, 0.2402], ["O", "4a", 0.1791, 0.1705, 0.3202], ["O", "4a", 0.2374, 0.015, 0.5372], ["O", "4a", 0.2557, 0.4411, 0.677], ["O", "4a", 0.2907, 0.0039, 0.828], ["O", "4a", 0.3086, 0.4815, 0.4605], ["O", "4a", 0.3647, 0.1558, 0.7126], ["O", "4a", 0.3818, 0.3959, 0.22], ["O", "4a", 0.4004, 0.0818, 0.2235], ["O", "4a", 0.4155, 0.3716, 0.6954], ["O", "4a", 0.4641, 0.2762, 0.9689]], "relaxed_in": "r²SCAN", "starting_structure": "a measured one from the Crystallography Open Database"}, "values": {"host_band_gap_eV": 6.17, "stable_charges": [0, -1], "further_charges_may_be_stable": true, "transition_levels": [{"charges": "0/-1", "above_valence_band_eV": 0.79, "below_conduction_band_eV": 5.38}]}, "ground_state": {"method": "r²SCAN", "program": "our DFT code", "energy_above_hull_meV_per_atom": 0, "magnetic_order": "none"}, "notes_on_the_results": {"notes": ["Charges from +1 to −1 were calculated, in a supercell of 54 atoms whose images lie 10.0 Å apart. There, at one mean-value k-point, away from Γ, VASP relaxed nine defect structures with PBEsol, and then, with r²SCAN, the best at each charge that the defect held. A relaxation stops, often at its first step in the second functional, once it is predicted to gain under 4 meV more in the first or 8 meV in the second, and that gain is counted. One that runs out of steps may have up to 50 meV left. The size correction (after Kumagai and Oba) uses a static permittivity of 5.5 to 7.3 by axis. Of three sites it is on the one that is lowest at a charge of −1, by 0.20 and 0.53 eV in PBEsol. Its other charges were started only there, and on another site its levels may differ. Of the six sites that K has, only three were calculated.", "VASP then ran HSE06 on two of the defect's structures and on the perfect cell, with the atoms held. Those are the states that were stable in r²SCAN or might become so, and the hybrid hasn't tested any other charge. The valence-band top is the perfect cell's highest level, moved by r²SCAN's step from its k-point to the true top, and the gap of 6.2 eV is HSE06's by our DFT code.", "As the Fermi level rises through the gap, the defect's charge goes from 0 to −1. (0/−1) lies 0.79 eV above the valence-band top and 5.38 eV below the conduction-band bottom. No positive state was found to be stable in the gap (but no starting structure put a second hole into the first one's distortion).", "Counting from the valence-band top, the study from r²SCAN's energies, in the same gap, has (0/−1) at 2.01 eV. That study's energy at a charge of 0 isn't plain r²SCAN's, whose self-interaction tends to spread a carrier. The trapped hole's energy is taken from its orbital, as calculated in the same structure without that carrier.", "At a charge of −1, its 8 nearest O (at first 2.71 to 3.16 Å away) move by up to 0.4 Å outwards, and its nearest K (at first 3.29 Å away) moves about 0.15 Å inwards. At a charge of 0, with one unpaired electron and 81% of the atoms' spin on one O, its 8 nearest O (at first 2.71 to 3.16 Å away) move by up to 0.2 Å outwards, and its nearest K (at first 3.29 Å away) moves about 0.1 Å inwards.", "With self-interaction taken out, the study in r²SCAN traps a hole 2.01 eV from the valence-band top, at a charge of 0. Methods can differ by half an eV or more on such a carrier, even on one structure.", "HSE06 often makes so wide a gap too narrow, by a few tenths of an eV or, in the widest, by over 2 eV, so levels may lie further from one edge or both than is given, and one just inside the true gap may be missed.", "Another form of this crystal is 4 meV per atom lower, so this one may be unstable to a distortion that this supercell can't hold."]}, "run_times": {"this_property": ["Our DFT code, r²SCAN single point (54 atoms, 12 k-points): 25 s on 16 vCPUs (Intel Xeon).", "Our DFT code, HSE06 single point (54 atoms, 9 k-points): 2.9 min on 32 vCPUs (Intel Xeon).", "Our DFT code, r²SCAN single point with band energies (54 atoms, 3×3×3 k-mesh, bands at 4 k-points): 20 s on 16 vCPUs (Intel Xeon).", "Our DFT code, r²SCAN DFPT Γ-point phonons, permittivity and Born charges with their ground state (54 atoms, 12 k-points, further k-points of its own for the field's response): 6.5 min on 16 vCPUs (Intel Xeon).", "pydefect, finite-size charge corrections, 18 runs: 2 to 3 s each on 4 vCPUs, summing to 40 s.", "Its runs, timed or not, include those on the perfect crystal, and the semilocal search for the defect's structures."]}}